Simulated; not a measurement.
{"material": "amorphous Al₈₂Zr₁₈ oxide", "family": "amorphous high-κ oxides", "design": {"base": "Al", "second": "Zr", "second_percent": 18, "third": null, "third_percent": 0, "fourth": null, "fourth_percent": 0, "nitrogen": 0}, "nominal_atomic_percent": {"Al": 31.66, "O": 61.39, "Zr": 6.95}, "method": "The learned potential PET-MAD-S 1.6 cooled 6 melts of about 101 atoms (starting temperature 3000 to 3400 K) at 66 to 75 K/ps, with its pressure corrected to DFT's, to 45% of their starting temperature, and then to 300 K in a few ps. r²SCAN+rVV10 then relaxed each glass's atoms and volume at 0 K. Springs kept the hot anions from pairing. So fast a quench leaves more disorder than a real glass has, and the composition may really crystallise or unmix. VASP then calculated the cells in r²SCAN+rVV10 at one k-point, without spin. A cell counts as relaxed if no force is over 0.15 eV/Å. A learned potential proposes how the ions follow a strain or a field, and directions in which it slides are pinned. That can leave one cell's modulus a fifth too high. The moduli are Voigt's averages, an upper bound. Neighbours are counted within 1.32 times the cation's usual distance to its three nearest anions, and their means are over the cations. The mean bond length averages each kind of bond's median. The formation energy is from the elements' crystals and molecules, whose runs had their own cutoff and k-meshes, with no correction. The electrons' responses are plain r²SCAN's. The spectrum is of independent electrons on a finer mesh, with the empty bands raised by HSE06's shift. Tauc's line is fitted where α is 30,000 to 200,000 per cm, and no gap is given where it ends well below the cells' lowest transitions. The index is at 633 nm, from ε∞ in a finite field, with that spectrum's dispersion.", "check_against_measurements": {"summary": "Against measurements on dense films and bulk glasses of oxides and oxynitrides, this method's mean error, and its root-mean-square error in a change, were: density 1% low and 5% (45 cases); Young's modulus 18% low and 21% (29 cases); index 1% high and 3% (34 cases); dielectric constant κ 3% low and 37% (76 cases); Tauc gap 13% low and 23% (31 cases, and 1 with no value). Over amorphous materials of all sorts, they were 1% high and 2% for 50 bond lengths, and 1% high and 13% for 53 coordination numbers. No formation energy or thermal conductivity was compared.", "properties": {"density": {"bar": "met", "least_change_taken_as_resolved": "12%"}, "Young's modulus": {"bar": "missed, with an error in a change of 21% (23% among films), against a bar of 11% and 64% for predicting no change", "least_change_taken_as_resolved": "26%"}, "refractive index": {"bar": "missed, with an error in a change of 4.1% among films, against a bar of 3.5% and 19% for predicting no change", "least_change_taken_as_resolved": "7%"}, "dielectric constant κ": {"bar": "missed, with an error in a change of 37% (45% among films), against a bar of 15% and 90% for predicting no change", "least_change_taken_as_resolved": "57%"}, "Tauc gap": {"bar": "missed, with an error in a change of 23%, against a bar of 9% and 39% for predicting no change", "least_change_taken_as_resolved": "26%"}, "mean bond length": {"bar": "missed, with an error in a change of 2.7% among films, against a bar of 2% and 22% for predicting no change", "least_change_taken_as_resolved": "4%"}, "mean coordination number": {"bar": "missed, with an error in a change of 13% (15% among films), against a bar of 10% and 69% for predicting no change", "least_change_taken_as_resolved": "17%"}}}, "density_g_per_cm3": {"mean": 3.77, "standard_error": 0.037, "cells": 6}, "youngs_modulus_gpa": {"mean": 166.365, "standard_error": 5.302, "cells": 5}, "refractive_index": {"mean": 1.799, "standard_error": 0.008, "cells": 4}, "static_dielectric_constant": {"mean": 12.159, "standard_error": 1.598, "cells": 4}, "tauc_gap_ev": {"mean": 5.512, "standard_error": 0.063, "cells": 4}, "mean_coordination": {"mean": 5.0, "standard_error": 0.045, "cells": 6}, "mean_bond_length_angstrom": {"mean": 1.892, "standard_error": 0.005, "cells": 6}, "formation_energy_ev_per_atom": {"mean": -3.31, "standard_error": 0.003, "cells": 6}, "reuss_lower_bound_on_youngs_modulus_gpa": 156.933, "neighbours": {"Al": {"O": {"number": 4.667, "median_distance_angstrom": 1.817}}, "O": {"Al": {"number": 2.409, "median_distance_angstrom": 1.817}, "Zr": {"number": 0.737, "median_distance_angstrom": 2.14}}, "Zr": {"O": {"number": 6.524, "median_distance_angstrom": 2.14}}}, "spectrum": {"note": "Near and below the gap it includes the defect states that so fast a quench leaves.", "photon_energy_ev": [4.5, 5.0, 5.5, 6.0, 6.5, 7.0, 7.5, 8.0, 8.5], "epsilon_2": [0.0, 0.0, 0.006, 0.129, 0.615, 1.114, 1.765, 2.049, 2.254]}, "notes_on_the_results": {"remarks": ["Cell 3 gave no elastic constants. They came out unstable, which this method's noise can cause.", "HSE06's highest filled and lowest empty levels at Γ, which may be a defect's, lie 5.50, 5.66, 5.12, 5.62 eV apart in the cells. It puts the six levels on each side of the gap 1.21 eV further apart, on average, than r²SCAN does.", "Tauc's line is fitted to the cells' mean r²SCAN spectrum of independent electrons, raised by that much, where α is 30,000 to 200,000 cm⁻¹. α first reaches 10,000 cm⁻¹ at 5.85 eV and 100,000 cm⁻¹ at 6.55 eV.", "The cells' own indices are 1.811, 1.781, 1.815, 1.787, and those cells' mean density is 3.742 g/cm³."]}, "run_times": ["melt and quench on the learned potential PET-MAD-S 1.6 (with VASP's single points, to correct its pressure), 6 runs (101 atoms): 3,335 to 5,422 s each on 4 vCPUs (AMD EPYC, Intel Xeon).", "r²SCAN+rVV10 relaxation in VASP, 6 runs (101 atoms): 153 to 423 s each on 16 vCPUs (AMD EPYC, Intel Xeon).", "r²SCAN response to a field in VASP, 4 runs (101 atoms): 501 to 1,337 s each on 16 vCPUs (AMD EPYC, Intel Xeon).", "r²SCAN+rVV10 force constants in VASP, 4 runs (101 atoms): 334 to 976 s each on 16 vCPUs (AMD EPYC, Intel Xeon).", "r²SCAN+rVV10 elastic constants in VASP, 5 runs (101 atoms): 759 to 1,149 s each on 16 vCPUs (AMD EPYC, Intel Xeon).", "HSE06 levels in VASP, 4 runs (101 atoms): 106 to 178 s each on 16 vCPUs (AMD EPYC, Intel Xeon).", "r²SCAN optical spectrum in VASP, 4 runs (101 atoms): 325 to 666 s each on 16 vCPUs (AMD EPYC, Intel Xeon).", "r²SCAN+rVV10 elastic constants in VASP, with no result: 842 s on 16 vCPUs (AMD EPYC)."]}